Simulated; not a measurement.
{"formula": "Y5S7", "space_group": "C2/m", "property": "phonon-limited electrical resistivity", "method": {"name": "Harmonic phonons and their coupling to the electrons by linear response in r²SCAN, without spin–orbit coupling, and then the Boltzmann equation, whose result our own script scales to the converged plasma energy", "program": "dft", "known_error": "In our tests it gave 0.35 to 1.6 times the measured resistivities of 37 compounds, and typically 0.85 times."}, "notes": ["The mesh of phonons stands for a supercell 11 Å wide. The electrons' smearing of 0.4 eV, with which the phonons were calculated, can hide a weak charge-density wave. For the sums over the Fermi surface, the phonons and their coupling were interpolated onto a much denser mesh.", "The resistivity that is given without an axis is the inverse of the conductivity's mean over directions, the mean free path is a mean too, and the plasma energy a root mean square.", "In our tests on 20 superconductors, λ in r²SCAN was typically 1.5 times the value inferred from experiment."], "caution": "Some of these results are doubtful; see the notes after them.", "values": {"resistivity_300K_microohm_cm": 77, "principal_resistivity_300K_microohm_cm": [36, 130, 350], "directions_of_principal_resistivity": ["along b", "at 8° to a", "at 23° to c"], "resistivity_rise_300K_percent_per_K": 0.37, "resistivity_77K_microohm_cm": 11, "resistivity_of_8nm_wire_along_best_of_three_axes_300K_microohm_cm": 59, "current_weighted_mean_free_path_300K_nm": 8.2, "drude_lifetime_300K_fs": 14, "electronic_thermal_conductivity_by_wiedemann_franz_300K_W_per_m_K": 9.5, "plasma_energy_eV": 2.1, "principal_plasma_energy_eV": [0.95, 1.5, 3.3], "directions_of_principal_plasma_energy": ["at 24° to c", "at 10° to a", "along b"], "root_mean_square_fermi_speed_1e6_m_per_s": 0.59, "states_of_both_spins_at_fermi_level_per_eV_per_atom": 0.12, "electron_phonon_coupling_lambda": 0.25, "transport_electron_phonon_coupling": 0.32, "phonon_energy_below_which_half_of_the_transport_coupling_lies_meV": 19, "phonon_energy_below_which_half_of_the_resistivity_at_77K_lies_meV": 16}, "structure": {"cell": {"a": 12.852, "b": 3.81, "c": 11.604, "beta": 104.66}, "sites": [["Y", "2a", 0, 0, 0], ["Y", "4i", 0.1118, 0, 0.4215], ["Y", "4i", 0.3005, 0, 0.1877], ["S", "2d", 0, 0.5, 0.5], ["S", "4i", 0.0418, 0, 0.7853], ["S", "4i", 0.2593, 0, 0.6469], ["S", "4i", 0.3412, 0, 0.9484]], "relaxed_in": "r²SCAN", "starting_structure": "a calculated one from the Materials Project"}, "ground_state": {"method": "r²SCAN", "program": "dft", "energy_above_hull_meV_per_atom": 1, "magnetic_order": "none"}, "notes_on_the_results": {"notes": ["In μΩ cm, the resistivity is 1207 times the transport coupling, λ_tr, over the square of the plasma energy in eV, times 0.94 for how fully 300 K excites the phonons, and times 0.99 for the rest: the current favours the states that scatter least, and the bands change within kT of the Fermi level. The rise with temperature and the value at 77 K are by Ziman's formula, which at 77 K lay 10 to 80% above the full Boltzmann equation in our tests.", "The wire is a square one along b, the best of three directions at right angles, whose walls scatter every electron diffusely. Wires in other directions may differ: in our two tests on cubic metals, they gave up to 7% more in NiAl, and about twice as much in ReO₃.", "The mean free path isn't scaled to the converged plasma energy, and its convergence with the mesh for the Fermi surface wasn't checked. With an eighth of the points on the mesh for the Fermi surface, the resistivity comes out 2% lower, and changes by up to 3% along single directions, and the wire's differs by 1%. The full mesh's density of states is within 3% of the converged one. The phonons' own mesh wasn't refined. The phonons were calculated directly at none of the wavevectors that would double the primitive cell, so an instability there could be missed."]}, "run_times": {"this_property": ["r²SCAN single point (12 atoms, 36 k-points): 9 s on 4 vCPUs (Intel Xeon).", "r²SCAN single point (12 atoms, 400 k-points): 7 s on 16 vCPUs (AMD EPYC).", "r²SCAN relaxation (12 atoms, 150 k-points, 4 steps): 6 s on 16 vCPUs (AMD EPYC).", "r²SCAN DFPT electron–phonon coupling with its ground state, Boltzmann resistivity and Eliashberg equations (12 atoms, 135 k-points, 5-point q-mesh, 2,560-point fine k- and q-mesh): 94 min on 60 vCPUs (Intel Xeon).", "Together these used 94 vCPU-hours."]}}